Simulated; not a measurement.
{"formula": "MnCo5Ga4", "space_group": "P4/mmm", "property": "Raman spectrum", "method": {"name": "harmonic modes at Γ, from force constants by displacements in r²SCAN", "program": "The DFT code, with our own scripts for the modes and their symmetries", "known_error": "In our tests on 8 metals, half of 23 measured Raman lines were met within 2.1%, but three were 13 to 15% off."}, "notes": ["The lines' areas aren't calculated.", "Scattering by magnons is left out.", "The k-points can move a metal's low modes far: in our tests a denser mesh raised one by half in one metal, and made a large imaginary one real in another.", "The remaining notes are on the crystal's structure and ground state.", "r²SCAN puts the magnetic metals Cr, Fe and Co too low in energy beside many of their compounds, so one that has been made can seem unstable, most of all where that element is among its competing phases.", "r²SCAN can give a metal moments that are too large, or that the real one lacks, and can choose the wrong order."], "caution": "Some of these results are doubtful; see the notes after them.", "values": {"lines_allowed_by_symmetry": 8, "strongest_line_cm-1": null, "strongest_line_percent_of_area": null, "strongest_line_efficiency_1e-9_per_cm_per_sr": null, "total_efficiency_1e-9_per_cm_per_sr": null, "lines": [{"frequency_cm-1": 87, "symmetry": "Eg", "kinetic_energy_and_motion": "Ga 53%, Co 47%"}, {"frequency_cm-1": 128, "symmetry": "A1g", "kinetic_energy_and_motion": "Ga 52%, Co 48%"}, {"frequency_cm-1": 149, "symmetry": "Eg", "kinetic_energy_and_motion": "Ga 67%, Co 33%"}, {"frequency_cm-1": 208, "symmetry": "Eg", "kinetic_energy_and_motion": "Co 56%, Ga 44%"}, {"frequency_cm-1": 214, "symmetry": "A1g", "kinetic_energy_and_motion": "Co 56%, Ga 44%"}, {"frequency_cm-1": 244, "symmetry": "Eg", "kinetic_energy_and_motion": "Co 63%, Ga 37%"}, {"frequency_cm-1": 257, "symmetry": "A1g", "kinetic_energy_and_motion": "Co 50%, Ga 50%"}, {"frequency_cm-1": 258, "symmetry": "A1g", "kinetic_energy_and_motion": "Ga 54%, Co 46%"}], "optical_modes_by_where_symmetry_allows_them": {"Raman": "4A1g + 4Eg", "infrared": "5A2u + 5Eu"}}, "structure": {"cell": {"a": 2.887, "c": 14.03}, "sites": [["Mn", "1a", 0, 0, 0], ["Co", "1d", 0.5, 0.5, 0.5], ["Co", "2h", 0.5, 0.5, 0.1017], ["Co", "2h", 0.5, 0.5, 0.3012], ["Ga", "2g", 0, 0, 0.1981], ["Ga", "2g", 0, 0, 0.4]], "relaxed_in": "r²SCAN", "starting_structure": "a calculated one from the Alexandria database"}, "ground_state": {"method": "r²SCAN", "program": "dft", "energy_above_hull_meV_per_atom": 13, "magnetic_order": "ferrimagnetic"}, "notes_on_the_results": {"notes": ["In r²SCAN the crystal has no gap, so any laser would be in resonance.", "A separate calculation of its harmonic spectrum, by frozen waves, found no imaginary mode at its own wavevectors."]}, "run_times": {"this_property": ["r²SCAN finite-difference Γ-point phonons with their ground state (10 atoms, 864 k-points, spin-polarised): 8.0 min on 16 vCPUs (AMD EPYC)."]}}